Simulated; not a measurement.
{"formula": "Ca2Ti3O8", "space_group": "C2/m", "property": "point defect", "of": {"defect": "Ca vacancy"}, "method": {"name": "r²SCAN supercell at one k-point, searched from several starting structures in PBEsol, corrected for its size, and set against HSE06's band edges", "program": "VASP 6.6.1, with our DFT code for the band edges and the permittivity, and pydefect 0.10.1 for the correction", "known_error": "This sort of defect wasn't checked systematically, but donors' levels deeper than 0.1 eV were 0.4 eV from measured ones on average, and anion vacancies' 0.6 eV; formation energies were 0.5 eV off for Schottky and Frenkel pairs, nearly all in halides, and a like calculation of neutral oxygen vacancies was 0.8 eV off."}, "notes": ["Charges from +4 to −2 were calculated, in a supercell of 78 atoms whose images lie 10.1 Å apart. There, at one mean-value k-point, away from Γ, VASP relaxed 48 defect structures with PBEsol, and then, with r²SCAN, the best at each charge that the defect held. A relaxation stops, often at its first step in the second functional, once it is predicted to gain under 4 meV more in the first or 8 meV in the second, and that gain is counted. One that runs out of steps may have up to 50 meV left. The size correction (after Kumagai and Oba) uses a static permittivity of 11 to 65 by axis.", "At a charge of 0 or above, the vacancy's holes can bond the anions around it in many ways. So further starting structures brought those anions together, or moved one towards the empty site. The most promising new structures, if any, were also relaxed in r²SCAN, and count where it finds them clearly lower. A still lower one isn't ruled out.", "The remaining notes are on the crystal's structure and ground state.", "In a wide-gap oxide of Ti, V, Nb, Ta, Mo or W, the gap in r²SCAN is typically 0 to 15% below the measured edge of absorption, by our tests."], "caution": "Some of these results are doubtful; see the notes after them.", "structure": {"cell": {"a": 11.134, "b": 6.07, "c": 5.05, "beta": 110.51}, "sites": [["Ca", "4i", 0.2747, 0, 0.8382], ["Ti", "2a", 0, 0, 0], ["Ti", "4h", 0, 0.2662, 0.5], ["O", "4i", 0.0994, 0, 0.4054], ["O", "4i", 0.3965, 0, 0.548], ["O", "8j", 0.1037, 0.2201, 0.8933]], "relaxed_in": "r²SCAN", "starting_structure": "a calculated one from the Materials Project"}, "values": {"host_band_gap_eV": 4.42, "stable_charges": [4, 3, -2], "further_charges_may_be_stable": true, "transition_levels": [{"charges": "+4/+3", "above_valence_band_eV": 0.65, "below_conduction_band_eV": 3.77}, {"charges": "+3/-2", "above_valence_band_eV": 1.37, "below_conduction_band_eV": 3.04}], "formation_energy_with_fermi_level_at_valence_band_top_eV": {"+4": -0.99, "+3": -0.34, "+2": 1.13, "+1": 2.73, "0": 4.33, "-2": 6.52}, "formation_energy_with_fermi_level_in_mid_gap_eV": 2.11, "growth_for_these_energies": {"favours_the_defect": "most", "chemical_potentials_from_elements_at_0_K_eV": {"Ca": -6.1}, "in_equilibrium_with": ["the phases into which the crystal would decompose, in its place", "O₂ gas at 1000 K and 1 bar", "solid CaTi₂O₅ (structure by analogy)", "solid CaTiO₃ from the Materials Project"]}, "opposite_growth": {"chemical_potentials_from_elements_at_0_K_eV": {"Ca": -2.98}, "in_equilibrium_with": ["the phases into which the crystal would decompose, in its place", "solid CaTi₂O₅ (structure by analogy)", "solid CaTiO₃ from the Materials Project", "solid Ti₄O₇ from the Materials Project"], "adds_to_formation_energy_eV": 3.13}, "unpaired_electrons": {"+4": 0, "+3": 1, "-2": 0}}, "ground_state": {"method": "r²SCAN", "program": "our DFT code", "energy_above_hull_meV_per_atom": 9, "magnetic_order": "none"}, "notes_on_the_results": {"notes": ["Aligned by the mean electrostatic potential, HSE06's valence-band top lies 0.67 eV below r²SCAN's, and its conduction-band bottom 0.53 eV above r²SCAN's, whose gap is 3.22 eV with the supercell's settings. Unless it is said below, a deep level stays put while those edges move, so its depth changes by that edge's shift.", "The level (+3/−2) takes more than one electron at once (negative U), and there the charge +2 lies 0.10 eV higher, +1 lies 0.32 eV higher, 0 lies 0.56 eV higher and −1 lies 0.37 eV higher with its hole self-trapped (and its self-interaction taken out).", "At a charge of −2, its 6 nearest O (at first 2.30 to 2.42 Å away) move about 0.1 Å outwards. At a charge of +3, with one unpaired electron and 90% of the atoms' spin on three O, one O atom nearby moves 2.2 Å, into the empty site, and then has 2 O at 1.36 Å. At a charge of +4, one O atom nearby moves 2.1 Å, into the empty site, and then has 2 O at 1.48 Å, and 5 atoms have between them formed 3 O–O bonds of 1.48 Å.", "At a charge of 0 it or the atoms near it can rearrange, but the best such structure that was found misses being stable by 0.56 eV where it comes nearest: its 6 nearest O (at first 2.30 to 2.42 Å away) move by up to 0.1 Å outwards and 0.5 Å inwards, and two O have formed a bond of 1.49 Å.", "These energies put the crystal 9 meV per atom above its competing phases of other formulas, which is within the functional's error, so it is taken as level with them, which narrows the chemical potentials' range or fixes them.", "At a charge of +3 the defect can capture an electron from the conduction-band bottom, which frees 2.95 eV. Its luminescence isn't settled, since with the atoms held the charge of +2 didn't stay on the defect, so these numbers are only for information. The atoms then move, by 8.1 amu^½ Å in mass-weighted distance, and give 2.66 eV to phonons, so the emission peaks at 0.29 eV. Of that relaxation, 0.04 eV is the correction for the cell's size, mostly for the ions' polarisation beyond it. The motion and its forces are only those within the cell. By the forces that set off that motion, the phonons' mean energy is 11 meV, and so the Huang–Rhys factor is 243. That makes the band 0.40 eV wide at half its height in the cold, and 0.88 eV at 300 K. The two states' parabolas cross 0.01 eV up, which is the classical barrier to capture without light. Any error in HSE06's gap passes into these energies. This capture is at the level (+3/+2), 1.47 eV above the valence-band top and 2.95 eV below the conduction-band bottom. That isn't among the levels above, since the state at a charge of +2 misses being stable by 0.10 eV where it comes nearest. In that state, with two unpaired electrons and 95% of the atoms' spin on two O, one O atom nearby moves 1.4 Å towards the site, and then has 1 O at 1.21 Å, while one other O atom moves 1.0 Å towards the site.", "With the Fermi level at the valence-band top, Ti on Ca's site and a distant vacancy of Ti together cost 2.4 eV less, so there this vacancy may turn into such a pair.", "With the Fermi level at the valence-band top, the formation energy is 5.52 eV at a charge of −1. By these runs that charge is never stable.", "O₂ is taken as no richer than at 1000 K and 1 bar, and all else is at 0 K. With the Fermi level less than 0.25 eV above the valence-band top, or less than 1.16 eV below the conduction-band bottom, its energy is below zero, so it would form until it had pushed the Fermi level back.", "The level (+4/+3) lies inside r²SCAN's own valence band, and would leave the gap if it moved with that edge to HSE06's. By this method, the last hole at a charge of +4 is bound hardly more deeply, if at all, than one that traps itself in the perfect crystal, which gains 0.71 eV with its self-interaction avoided. So it may belong or pass to the host, and that charge may not be stable. Each charge's spin was chosen at a k-point that splits degenerate levels, and in PBEsol unless another came close there, so a higher one may be the true one. Only the nearest neighbours are listed, so longer bonds may be left out. In such a compound of Ti, HSE06's gap may be too wide as well as too narrow, and the levels' depths err with it. The edges' error also passes into the formation energies of charged states, and of those with a shallow or localised carrier."]}, "run_times": {"this_property": ["Our DFT code, r²SCAN single point (13 atoms, 60 k-points): 7 s on 4 vCPUs (Intel Xeon 6975P-C).", "Our DFT code, HSE06 single point with band energies (13 atoms, 32 k-points, bands at 7 k-points): 51 s on 16 vCPUs (AMD EPYC).", "Our DFT code, r²SCAN single point with band energies (13 atoms, 135 k-points, bands at 4 k-points): 11 s on 4 vCPUs (AMD EPYC).", "Our DFT code, r²SCAN DFPT Γ-point phonons, permittivity and Born charges with their ground state (13 atoms, 60 k-points, further k-points of its own for the field's response): 38 s on 4 vCPUs (AMD EPYC 9R45).", "pydefect, finite-size charge corrections, 54 runs: 2 to 6 s each on 4 vCPUs (AMD EPYC), summing to 2.4 min.", "Its runs, timed or not, include those on the perfect crystal, and any on an element, but not those behind its hull of competing phases."]}}